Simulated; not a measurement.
{"formula": "Ag4P2S7", "space_group": "C2/c", "property": "elastic stiffness", "method": {"name": "r²SCAN, from the stresses under strains of about 1% with the atoms relaxed, at 0 K", "program": "dft", "known_error": "In our tests of r²SCAN on semiconductors and insulators without moments, the bulk modulus was typically 6% from the measured one (167 crystals), and the shear modulus 4%, mostly too high (57)."}, "notes": ["The constants are the independent ones, in Voigt's notation, with x along a and y in the plane of a and b.", "The first three moduli are a polycrystal's, as Hill's means of Reuss's and Voigt's bounds, and they give the sound speeds and the Debye temperature. The hydrostatic bulk modulus is a single crystal's, in the limit of zero pressure. The minimum conductivity is Cahill's estimate of what vibrations alone would carry in the same solid fully disordered, at high temperature, and isn't the crystal's.", "An elastically stable crystal can still have unstable vibrations.", "The remaining notes are on the crystal's structure and ground state.", "r²SCAN puts Cu's and Ag's filled d levels too high, so such a compound's gap is typically 0.6 to 1.1 eV too narrow, and can close."], "values": {"bulk_modulus_GPa": 34.4, "shear_modulus_GPa": 14.5, "young_modulus_GPa": 38.2, "poisson_ratio": 0.32, "elastically_stable": true, "elastic_constants_GPa": {"C11": 67.2, "C12": 29.9, "C13": 22.4, "C22": 59.3, "C23": 19.1, "C33": 53.1, "C44": 11.2, "C55": 11.8, "C66": 16.9, "C15": -5.7, "C25": -6.6, "C35": -2.7, "C46": -3.1}, "density_g_per_cm3": 4.28, "hydrostatic_bulk_modulus_GPa": 33.1, "bulk_modulus_bounds_GPa": [33.1, 35.8], "shear_modulus_bounds_GPa": [13.8, 15.2], "universal_anisotropy_index": 0.58, "bulk_over_shear_modulus": 2.37, "young_moduli_along_x_y_z_GPa": [48.2, 42.8, 43.8], "linear_compressibilities_along_x_y_z_per_TPa": [6.96, 10.6, 12.7], "longitudinal_sound_speed_km_per_s": 3.55, "transverse_sound_speed_km_per_s": 1.84, "mean_sound_speed_km_per_s": 2.06, "debye_temperature_K": 221, "minimum_lattice_thermal_conductivity_W_per_m_K": 0.52}, "measured": ["Measured: density 4.36 g/cm³ (monoclinic, X-ray density, X-ray diffraction)."], "structure": {"cell": {"a": 10.881, "b": 6.547, "c": 16.333, "beta": 106.73}, "sites": [["Ag", "8f", 0.0394, 0.2153, 0.0538], ["Ag", "8f", 0.2421, 0.2084, 0.662], ["P", "8f", 0.1088, 0.1779, 0.8567], ["S", "4e", 0, -0.0024, 0.25], ["S", "8f", 0.0047, 0.3654, 0.5993], ["S", "8f", 0.1731, 0.064, 0.4359], ["S", "8f", 0.2439, 0.1786, 0.1766]], "relaxed_in": "r²SCAN", "starting_structure": "a measured one from the Crystallography Open Database"}, "ground_state": {"method": "r²SCAN", "program": "dft", "energy_above_hull_meV_per_atom": 0, "magnetic_order": "none"}, "run_times": {"this_property": ["r²SCAN relaxation in a fixed cell for the elastic constants, 9 runs (26 atoms, 36 k-points): from 10 s (1 step) to 73 s (7 steps) on 16 vCPUs (AMD EPYC), summing to 6.9 min."]}}